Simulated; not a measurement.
{"formula": "ScInTe2", "space_group": "R3m", "property": "band gap", "method": {"name": "HSE06, without phonons or spin–orbit coupling, but for the values that name the coupling", "program": "dft", "known_error": "In our tests HSE06 closed several narrow gaps, of up to 0.3 eV, and an optical one of 0.75 eV. A zero can also be false where the real crystal has a lower symmetry."}, "notes": ["The calculation keeps the crystal's symmetry, so it could miss a gap that needs orbitals or charges to order, or atoms to pair."], "values": {"band_gap_eV": 0.0, "band_gap_with_spin_orbit_eV": 0.0}, "structure": {"cell": {"a": 4.157, "c": 24.347}, "sites": [["Sc", "3a", 0, 0, 0], ["In", "3a", 0, 0, 0.1675], ["Te", "3a", 0, 0, 0.4033], ["Te", "3a", 0, 0, 0.5979]], "relaxed_in": "r²SCAN+rVV10", "starting_structure": "a calculated one from the Alexandria database"}, "ground_state": {"method": "r²SCAN+rVV10", "program": "dft", "energy_above_hull_meV_per_atom": 35, "band_gap_eV": 0.0, "band_gap_with_spin_orbit_eV": 0.0, "magnetic_order": "none"}, "notes_on_the_results": {"notes": ["The valence and conduction bands overlap, by at least 0.23 eV.", "When HSE06 is made self-consistent with spin–orbit coupling, any gap is still under 0.05 eV.", "The remaining notes are on the crystal's structure and ground state.", "Another structure of this formula, one built by analogy with a form of TlScTe₂, in space group R-3m, lies 14 meV per atom below the crystal."]}, "run_times": {"this_property": ["HSE06 single point with band energies (4 atoms, 196 k-points, bands at 3 k-points): 51 s on 16 vCPUs (AMD EPYC).", "HSE06+SOC single point with band energies (4 atoms, 196 k-points, bands at 1 k-point): 4.3 min on 16 vCPUs (AMD EPYC).", "Together these used 82 vCPU-minutes."]}}